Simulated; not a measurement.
{"formula": "Sb3TeSe6", "space_group": "P2_1/m", "property": "band gap", "method": {"name": "HSE06, without phonons or spin–orbit coupling, but for the values that name the coupling", "program": "dft", "known_error": "In our tests HSE06 closed several narrow gaps, of up to 0.3 eV, and an optical one of 0.75 eV. A zero can also be false where the real crystal has a lower symmetry."}, "notes": ["The calculation keeps the crystal's symmetry, so it could miss a gap that needs orbitals or charges to order, or atoms to pair."], "structure": {"cell": {"a": 11.933, "b": 4.264, "c": 12.201, "beta": 108.36}, "sites": [["Sb", "2e", 0.0663, 0.25, 0.3446], ["Sb", "2e", 0.4232, 0.25, 0.8642], ["Sb", "2e", 0.6445, 0.25, 0.5611], ["Te", "2e", 0.8483, 0.25, 0.0389], ["Se", "2e", 0.0276, 0.25, 0.8758], ["Se", "2e", 0.2492, 0.25, 0.2729], ["Se", "2e", 0.403, 0.25, 0.0721], ["Se", "2e", 0.4296, 0.25, 0.6033], ["Se", "2e", 0.753, 0.25, 0.2009], ["Se", "2e", 0.8698, 0.25, 0.51]], "relaxed_in": "r²SCAN+rVV10", "starting_structure": "a calculated one from the Alexandria database"}, "values": {"band_gap_eV": 0.0, "band_gap_with_spin_orbit_eV": 0.0}, "ground_state": {"method": "r²SCAN+rVV10", "program": "dft", "energy_above_hull_meV_per_atom": 80, "band_gap_eV": 0.0, "band_gap_with_spin_orbit_eV": 0.0, "magnetic_order": "none"}, "notes_on_the_results": {"notes": ["When HSE06 is made self-consistent with spin–orbit coupling, there is still no gap.", "The remaining notes are on the crystal's structure and ground state.", "Spin–orbit coupling takes the ground state's density of states at the Fermi level from 0.09 to 0.11 per eV per atom."]}, "run_times": {"this_property": ["HSE06 single point with band energies (20 atoms, 36 k-points, bands at 10 k-points): 75 s on 32 vCPUs (AMD EPYC).", "r²SCAN+SOC single point with band energies (20 atoms, 48 k-points, with a search for the band edges over many further k-points): 79 s on 16 vCPUs (AMD EPYC).", "HSE06+SOC single point with band energies (20 atoms, 36 k-points, bands at 1 k-point): 17 min on 16 vCPUs (Intel Xeon).", "r²SCAN single point (20 atoms, 18 k-points): 17 s on 4 vCPUs (AMD EPYC).", "r²SCAN single point (20 atoms, 144 k-points): 29 s on 16 vCPUs (AMD EPYC).", "r²SCAN single point with band energies (20 atoms, 84 k-points, bands at 148 k-points): 51 s on 16 vCPUs (AMD EPYC).", "Together these used 6.0 vCPU-hours."]}}